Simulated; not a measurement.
{"formula": "InRhPuO6", "space_group": "P-31c", "property": "relaxed structure and formation energy", "method": {"name": "r²SCAN+U (U = 1 eV on Pu)", "program": "dft", "known_error": "On 18 oxides and halides of Np and Pu in our tests, each left out of the fit of its elements' energies, it missed measured formation enthalpies by 0.04 eV per atom on average, but, partly against estimated enthalpies, it put some halides 0.05 to 0.27 too low."}, "notes": ["A learned potential took the relaxation's first steps, and DFT finished it. No distortion of lower symmetry was looked for, except any that an order of spins or orbitals brings, so the crystal may be unstable against one.", "The values with spin–orbit coupling rest on a further run, with no atom moved and the spins started along c. All the others leave it out.", "The hull is built from a list of measured and predicted phases of these elements, in the same method. Most of those were relaxed by a learned potential and then loosely by DFT, which in a few left the potential's cell as it was.", "The energies of the metals with a U, and of O₂, F₂ and Cl₂, each have a shift that is fitted to measured formation enthalpies.", "The density takes Pu's mass number as 244.", "Our list of phases has no other structure of this formula, so none was compared.", "The moments on plutonium are the spins alone, without the orbital moment, which opposes the spin and is usually as large or larger. The real moments on plutonium, and their order, may be quite different, or they may vanish.", "Plutonium has no stable isotope, so this crystal is radioactive.", "The formation energy isn't corrected for spin–orbit coupling.", "In our tests on NpO₂ and PuO₂, the gap in r²SCAN+U was 0.9 to 1.4 eV too narrow (against the measured gaps in McCleskey et al., J. Appl. Phys. 113, 013515, 2013).", "r²SCAN+U can choose the wrong magnetic order, or give one to a crystal that really has none."], "caution": "Some of these results are doubtful; see the notes after them.", "values": {"formation_energy_eV_per_atom": -1.944, "energy_above_hull_meV_per_atom": 151, "band_gap_eV": 0.69, "gap_is_direct": false, "least_direct_gap_eV": 0.8, "density_g_per_cm3": 8.29, "volume_Å3_per_atom": 12.42, "magnetic_order": "antiferromagnetic", "kind_of_order_is_decided_in_this_method": true, "net_moment_μB_per_formula_unit": 0.0, "band_gap_with_spin_orbit_eV": 0.61, "dimensions_of_bonding": 3, "is_polar": false, "nearest_neighbours_Å": {"Rh–O": 2.01, "Pu–O": 2.1, "In–O": 2.18}, "neighbours": {"In": "6 O at 2.18 Å [InO₆ octahedron]", "Rh": "6 O at 2.01 Å [RhO₆ octahedron]", "Pu": "6 O at 2.10 Å [PuO₆ octahedron, angles 84 to 94°]", "O": "1 Rh at 2.01 Å, 1 Pu at 2.10 Å and 1 In at 2.18 Å"}, "shortest_distances_of_other_pairs_Å": {"Rh–Pu": 3.01, "In–Rh": 3.83, "In–Pu": 3.83}, "lowest_mixture_of_other_formulas": [{"formula": "PuO2", "space_group": "Fm-3m", "share_of_atoms": 0.333, "formation_energy_eV_per_atom": -3.613, "structure_is_from": "the Materials Project"}, {"formula": "RhO2", "space_group": "P4_2/mnm", "share_of_atoms": 0.333, "formation_energy_eV_per_atom": -1.055, "structure_is_from": "the Materials Project"}, {"formula": "In2O3", "space_group": "Ia-3", "share_of_atoms": 0.278, "formation_energy_eV_per_atom": -1.94, "structure_is_from": "the Materials Project"}, {"formula": "O2", "share_of_atoms": 0.056}], "energy_above_that_mixture_meV_per_atom": 151}, "structure": {"cell": {"a": 5.219, "c": 9.476}, "sites": [["In", "2b", 0, 0, 0], ["Rh", "2c", "1/3", "2/3", 0.25], ["Pu", "2d", "2/3", "1/3", 0.25], ["O", "12i", 0.0123, 0.3497, 0.1304]], "relaxed_in": "r²SCAN+U (U = 1 eV on Pu)", "before_relaxation": {"source": "a calculated one from the Alexandria database", "space_group": "P-31c", "cell": {"a": 5.242, "c": 9.707}, "sites": [["In", "2b", 0, 0, 0], ["Rh", "2c", "1/3", "2/3", 0.25], ["Pu", "2d", "2/3", "1/3", 0.25], ["O", "12i", 0.0085, 0.3472, 0.1314]]}}, "notes_on_the_results": {"notes": ["Through its 6 O, In shares corners with 6 Rh and 6 Pu. Through its 6 O, Rh shares edges with 3 Pu, and corners with 6 In. Through its 6 O, Pu shares edges with 3 Rh, and corners with 6 In.", "The formation energy is relative to tetragonal In, fcc Rh, Pu's fitted energy and O₂'s fitted energy.", "Occupations of the f shells' natural orbitals, out of 1 for each spin, with U = 1 eV on Pu: Pu, majority 0.99 × 2, 0.56 × 2, 0.31, 0.21 × 2 and minority 0.23 × 3, 0.11 × 2, 0.08, 0.01. These 5f orbitals are found without spin–orbit coupling, which would mix them, so the real states are combinations of them.", "The electrons with a U may settle in several states, and this is the lowest that a search found in this cell.", "The band gap is indirect, from A to L. The least direct gap lies at A."]}, "run_times": {"relaxation_and_ground_state": ["The learned potential PET-OMat, first guess at the structure, which DFT may not use (18 atoms): 13 s on 4 vCPUs (AMD EPYC).", "r²SCAN+U single point, 10 runs (18 atoms): from 9 s (108 k-points, light settings) to 64 s (48 k-points, spin-polarised) on 4 vCPUs (AMD EPYC), summing to 3.8 min.", "r²SCAN+U single point, 8 runs (spin-polarised): from 13 s to 2.4 min (both of those: 36 atoms, 48 k-points, light settings) on 16 vCPUs, summing to 8.2 min.", "r²SCAN+U search for the lowest filling of the orbitals, 2 runs (18 atoms, 12 k-points, spin-polarised, light settings): 10 to 59 s each on 4 vCPUs (AMD EPYC).", "r²SCAN+U relaxation (18 atoms, 108 k-points, spin-polarised, 5 steps): 55 s on 16 vCPUs (Intel Xeon).", "r²SCAN+U single point with band energies, 2 runs (18 atoms, 196 k-points, spin-polarised): 22 s (bands at 9 k-points) and 64 s (bands at 73 k-points) on 16 vCPUs.", "r²SCAN+U single point with band energies (18 atoms, 75 k-points, bands at 10 k-points, spin-polarised): 32 s on 4 vCPUs (AMD EPYC).", "r²SCAN+U+SOC single point with band energies (18 atoms, 75 k-points, bands at 10 k-points): 3.2 min on 16 vCPUs (Intel Xeon).", "Together these used 4.1 vCPU-hours."]}}